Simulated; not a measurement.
{"formula": "CaY5S6", "space_group": "C2/m", "property": "electric field gradients and quadrupole couplings", "method": {"name": "r²SCAN", "program": "dft", "known_error": "In our tests on 74 crystals, 83 quadrupole couplings of various elements lay typically 10% from the measured ones, and within 25% four times in five, though small ones can be far off."}, "notes": ["The gradients are for atoms at rest. Vzz is the tensor's principal value of largest size. A coupling is the size of eQVzz/h, for the isotope's tabulated quadrupole moment Q (Stone, IAEA, INDC(NDS)-0833, 2021). A site's number counts its element's sites in the structure's order."], "caution": "Some of these results are doubtful; see the notes after them.", "structure": {"cell": {"a": 6.779, "b": 11.772, "c": 6.794, "beta": 109.51}, "sites": [["Ca", "2a", 0, 0, 0], ["Y", "2d", 0, 0.5, 0.5], ["Y", "4g", 0, 0.3332, 0], ["Y", "4h", 0, 0.1649, 0.5], ["S", "4i", 0.2506, 0, 0.7516], ["S", "8j", 0.2493, 0.3332, 0.7484]], "relaxed_in": "r²SCAN", "starting_structure": "a calculated one from the Alexandria database"}, "values": {"sites": {"Ca": {"Vzz_1e21_V_per_m2": -0.19, "asymmetry": 0.14, "isotope": "43Ca", "quadrupole_coupling_size_MHz": 0.186, "highest_NQR_line_MHz": 0.04}, "Y1": {"Vzz_1e21_V_per_m2": -0.8, "asymmetry": 0.13}, "Y2": {"Vzz_1e21_V_per_m2": 0.17, "asymmetry": 0.58}, "Y3": {"Vzz_1e21_V_per_m2": 0.4, "asymmetry": 0.3}, "S1": {"Vzz_1e21_V_per_m2": -0.64, "asymmetry": 0.45, "Vzz_axis": "along its bonds to Ca and Y", "isotope": "33S", "quadrupole_coupling_size_MHz": 1.08, "highest_NQR_line_MHz": 0.559}, "S2": {"Vzz_1e21_V_per_m2": -0.65, "asymmetry": 0.06, "Vzz_axis": "along its bonds to Ca and Y", "isotope": "33S", "quadrupole_coupling_size_MHz": 1.08, "highest_NQR_line_MHz": 0.542}}}, "ground_state": {"method": "r²SCAN", "program": "dft", "energy_above_hull_meV_per_atom": 8, "magnetic_order": "none"}, "notes_on_the_results": {"notes": ["By Löwdin's projections, S1's p orbital along the axis of Vzz holds 1.60 electrons, and the two across it 1.58 each on average; S2's p orbital along the axis of Vzz holds 1.60 electrons, and the two across it 1.58 each on average. These counts move charge from anions to cations, so they compare only between sites with like neighbours, and to about 0.03 electron. In our tests an imbalance of under 0.2 electron followed the gradient poorly.", "At Ca, Y1, Y2 and Y3, a coarser mesh of k-points may change the gradient by up to a quarter, or by 0.04 × 10²¹ V/m² where it is small."]}, "run_times": {"this_property": ["r²SCAN single point with electric field gradients, 2 runs (12 atoms): 13 s (360 k-points) and 15 s (768 k-points) on 16 vCPUs (AMD EPYC).", "r²SCAN single point (12 atoms, 360 k-points): 12 s on 16 vCPUs (AMD EPYC).", "Together these used 11 vCPU-minutes."]}}